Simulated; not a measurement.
{"formula": "TlCuMnBr6", "space_group": "P312", "property": "magnetic ground state among collinear orders", "method": {"name": "r²SCAN+U+rVV10 (U = 1.7 eV on Mn)", "program": "dft", "known_error": "On oxides and halides with a U in our tests, it told rightly whether a magnet has a net moment or is an antiferromagnet in 158 of 184, missed measured ordered moments by 0.3 μB on average, and gave an order to 10 of 11 that really have none. Its competing phases and elements may have used any of our builds. Put on one zero, their energies agreed within 0.13 meV per atom in nine of ten, but about one magnetic run in fifty ended in another state."}, "notes": ["The moments are spins alone, and a site's is that within a sphere whose radius is about 0.4 of its atom's shortest bond.", "The values with spin–orbit coupling rest on a further run, with no atom moved and the spins started along c. All the others leave it out.", "Moments that are too large can reverse the polarisation's sign, as they do in iron.", "r²SCAN binds monovalent Cu in halides too weakly against divalent Cu and the metal, by 0.3 to 0.5 eV for each Cu atom in our tests against measurement. So it makes the real CuCl, CuBr and CuI unstable, and halides with less Cu too stable."], "caution": "Some of these results are doubtful; see the notes after them.", "values": {"magnetic_order": "ferromagnetic", "kind_of_order_is_decided_in_this_method": true, "net_moment_μB_per_formula_unit": 5.15, "magnetisation_T": 0.25, "site_moments_μB": {"Tl": -0.04, "Cu": 0.23, "Mn": 4.51}, "spin_polarisation_at_fermi_level_percent": -73, "with_spin_orbit": {"sizes_of_spin_moments_μB": {"Cu": 0.19, "Mn": 4.51}, "net_spin_moment_μB_per_formula_unit": 5.09}, "without_it_on_the_same_k_points": {"sizes_of_spin_moments_μB": {"Cu": 0.21, "Mn": 4.51}, "net_spin_moment_μB_per_formula_unit": 5.12}, "list_of_orders": [{"order": "parallel spins", "energy_meV_per_magnetic_atom": 0}, {"order": "spins opposed in all of the Mn–Mn pairs at 6.29 Å and 2/3 at 6.69 Å", "energy_meV_per_magnetic_atom": 7.6}, {"order": "spins opposed in all of the Mn–Mn pairs at 6.29 Å and none at 6.69 Å", "energy_meV_per_magnetic_atom": 11.1}, {"order": "spins opposed in none of the Mn–Mn pairs at 6.29 Å and 2/3 at 6.69 Å", "energy_meV_per_magnetic_atom": 13.8}]}, "structure": {"cell": {"a": 6.69, "c": 6.292}, "sites": [["Tl", "1a", 0, 0, 0], ["Cu", "1d", "1/3", "2/3", 0.5], ["Mn", "1f", "2/3", "1/3", 0.5], ["Br", "6l", 0.3502, -0.0112, 0.2642]], "relaxed_in": "r²SCAN+U+rVV10 (U = 1.7 eV on Mn)", "starting_structure": "a calculated one from the Alexandria database"}, "ground_state": {"method": "r²SCAN+U+rVV10", "program": "dft", "energy_above_hull_meV_per_atom": 70}, "notes_on_the_results": {"notes": ["By their coarse meshes of k-points, the list's energies can be several meV off.", "The polarisation is averaged over about 0.1 eV, and is negative since it favours the minority spin.", "This is the lowest state found from 17 collinear starts. The list's distances and energies, per Mn, are from rougher runs with fewer k-points, on the structure relaxed from parallel spins. With the full k-points, and relaxed only where that promised a gain, the best other state lies 6.5 meV per Mn higher.", "The electrons with a U may settle in several states, and this is the lowest that a search found in this cell.", "The crystal comes out as a metal with its U, which suits insulators: a U favours moments, and an order of charges or orbitals that would open a gap can be missed."]}}